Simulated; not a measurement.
{"formula": "TlAg2MoCl8", "space_group": "P-1", "property": "altermagnetism and spin splitting", "method": {"name": "r²SCAN+U+rVV10 (U = 2.7 eV on Mo)", "program": "dft", "known_error": "Its classing of a given order agreed with a second analysis for all 137 antiferromagnets in our tests, so it is as sure as the calculated order and structure."}, "notes": ["The values leave out spin–orbit coupling.", "The remaining notes are on the crystal's structure and ground state.", "r²SCAN+U+rVV10 can choose the wrong magnetic order, or give one to a crystal that really has none."], "caution": "The crystal's structure or ground state is in some doubt; see the notes after the results.", "values": {"is_altermagnet": false, "largest_spin_moment_within_a_sphere_μB": 2.12}, "structure": {"cell": {"a": 6.783, "b": 6.128, "c": 7.682, "alpha": 71.43, "beta": 89.88, "gamma": 78.53}, "sites": [["Tl", "1a", 0, 0, 0], ["Ag", "2i", 0.4974, 0.0093, 0.2555], ["Mo", "1b", 0, 0, 0.5], ["Cl", "2i", 0.0978, 0.2559, 0.2041], ["Cl", "2i", 0.1044, 0.2468, 0.6695], ["Cl", "2i", 0.3418, 0.7524, 0.5594], ["Cl", "2i", 0.353, 0.7575, 0.0636]], "relaxed_in": "r²SCAN+U+rVV10 (U = 2.7 eV on Mo)", "starting_structure": "a calculated one from the Alexandria database"}, "ground_state": {"method": "r²SCAN+U+rVV10", "program": "dft", "energy_above_hull_meV_per_atom": 18, "magnetic_order": "antiferromagnetic"}, "notes_on_the_results": {"notes": ["In the calculated order, spins are parallel out to 6.13 Å, and opposed in all of the Mo–Mo pairs at 6.78 Å and in all at 7.68 Å. The real crystal's pattern can be another.", "It isn't an altermagnet, since a translation takes one spin's atoms to the other's, which makes the two spins' bands the same at every k-point. None of the orders that were searched is one.", "The remaining notes are on the crystal's structure and ground state.", "The crystal's relaxation moved far from the starting structure.", "The gap in r²SCAN+U+rVV10 may be too narrow, but a U on Mo or W can also open a gap in a crystal that is really a metal."]}}